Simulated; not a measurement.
{"formula": "KUS2", "space_group": "R-3m", "property": "plasma frequency and Fermi velocity", "method": {"name": "r²SCAN+rVV10", "program": "The DFT code and BoltzTraP2 26.3.1", "known_error": "In our tests on 28 metals, its plasma frequencies missed the measured ones by 13% in the median and were mostly too high, most of all in the magnets Fe and FeSn, at 1.7 and 2.6 times the measured."}, "notes": ["BoltzTraP2 interpolated the bands from 4336 irreducible k-points. The sums over the Fermi surface are at 300 K, without spin–orbit coupling. The plasma frequency is Drude's, unscreened. All electrons are taken to have one mean free path λ, which isn't calculated. Correlations that make electrons heavier are left out.", "In reality an actinide's 5f bands are much changed by spin–orbit coupling and by correlation, which are left out, so these figures are only a rough guide wherever those bands reach the Fermi level.", "These are the figures of the magnetic order that is given, and can change much with that order.", "The remaining notes are on the crystal's structure and ground state.", "A partly filled 5f shell has several states in r²SCAN, and a calculation can end in one that is up to 0.1 eV per atom above the lowest, with another gap and another ranking of the magnetic orders.", "The ground state's moments on uranium are the spins alone, without the orbital moments that spin–orbit coupling brings. The real moments on uranium, and their order, may be quite different, or they may vanish.", "r²SCAN puts the filled 5f levels of uranium too high and the empty ones too low, which can close a gap, and then makes its magnetic order unreliable.", "r²SCAN+rVV10 can give a metal moments that are too large, or that the real one lacks, and can choose the wrong order."], "caution": "Some of these results are doubtful; see the notes after them.", "structure": {"cell": {"a": 4.075, "c": 22.121}, "sites": [["K", "3a", 0, 0, 0], ["U", "3b", 0, 0, 0.5], ["S", "6c", 0, 0, 0.2371]], "relaxed_in": "r²SCAN+rVV10", "starting_structure": "a calculated one from the Alexandria database"}, "values": {"plasma_frequency_eV": 0.99, "rms_fermi_velocity_1e5_m_per_s": 3.21, "resistivity_times_mean_free_path_1e-16_ohm_m2": 182, "lowest_plasma_frequency_eV": 0.37, "highest_plasma_frequency_eV": 1.18, "resistivity_times_mean_free_path_along_best_axis_1e-16_ohm_m2": 128, "resistivity_times_mean_free_path_along_worst_axis_1e-16_ohm_m2": null, "spin_polarisation_of_current_percent": 100}, "ground_state": {"method": "r²SCAN+rVV10", "program": "dft", "energy_above_hull_meV_per_atom": 0, "magnetic_order": "ferromagnetic", "kind_of_order_is_decided_in_this_method": false}, "notes_on_the_results": {"notes": ["The plasma frequency is 1.18 eV in the ab plane and 0.37 along c, with a root mean square of 0.99.", "The resistivity times λ is 128 × 10⁻¹⁶ Ω m² in the ab plane and 1200 along c, with a harmonic mean of 182. A product of over 999 isn't given as a value, since it is only rough, and the k-mesh's noise can make it far too low.", "The mean plasma frequency is 0.99 eV for the majority spin and 0.00 eV for the minority spin, which add in squares. In these sums the two spins have 0.10 and 0.00 states per eV and atom. With one relaxation time, the current's spin polarisation is 100%, in favour of the majority spin.", "In this method it has few carriers, whose number rests on a slight overlap of the bands, so these figures are only rough.", "The remaining notes are on the crystal's structure and ground state.", "The magnetic order is undecided, since the lowest states are too close to rank with confidence.", "The ground state's bands, in r²SCAN+rVV10, touch or overlap only slightly, and that functional can close a real gap."]}, "run_times": {"this_property": ["r²SCAN+rVV10 single point with band energies, 11 runs (4 atoms, 2,048 k-points, spin-polarised): from 41 s (bands at 320 k-points) to 1.9 min (bands at 564 k-points) on 16 vCPUs (Intel Xeon), summing to 13 min.", "BoltzTraP2, band interpolation and Boltzmann transport, 4 runs (4 atoms, 5 bands): from 3 s (98 irreducible k-points) to 17 s (1,513 irreducible k-points) on 4 vCPUs (Intel Xeon), summing to 27 s.", "BoltzTraP2, band interpolation and Boltzmann transport (4 atoms, 5 bands, 4,336 irreducible k-points): 76 s on 32 vCPUs (AMD EPYC).", "Together these used 4.3 vCPU-hours."]}}